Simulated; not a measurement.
{"formula": "ZnO", "space_group": "F-43m", "property": "Seebeck coefficient against doping and temperature", "of": {"carriers": "electrons"}, "method": {"name": "Boltzmann equation at a constant relaxation time, on HSE06's bands with spin–orbit coupling, as our own script fitted them to its levels and r²SCAN's", "program": "The DFT code and BoltzTraP2 26.3.1"}, "notes": ["BoltzTraP2 interpolated the bands from 117 k-points that symmetry leaves distinct, and misses further points near the edges by about 1 meV.", "Each mass is that of one parabolic band with as many electrons and the same conductivity or Seebeck coefficient.", "While one sign of carrier conducts, the coefficient depends on how the relaxation time changes with energy, and not on its length. The second set of values has scattering in proportion to the density of states, which in doped crystals missed measurements by more, nearly always falling short, and sometimes had the wrong sign.", "The highest power factor is sought among the dopings of 10¹⁷ to 10²¹ per cm³ that give the coefficient the carriers' own sign, and leave the Fermi level within 0.5 eV of the gap.", "Doping only moves the Fermi level in the static crystal's bands, which is crude at 10²¹ per cm³. Phonon drag and polarons are left out, and whether the crystal can be so doped or so heated isn't calculated.", "The remaining notes are on the crystal's structure and ground state.", "A real form can lie above another if it is made at high pressure or temperature. DFT can also misrank two forms, as r²SCAN puts rutile above anatase, and hcp Co above bcc.", "The gap of an oxide of Zn, Cd, In or tetravalent Sn in r²SCAN is often half the real one."], "caution": "Some of these results are doubtful; see the notes after them.", "structure": {"cell": {"a": 4.553}, "sites": [["Zn", "4a", 0, 0, 0], ["O", "4c", 0.25, 0.25, 0.25]], "relaxed_in": "r²SCAN", "starting_structure": "a calculated one from the Materials Project"}, "values": {"net_doping_per_cm3": [1e+18, 1e+19, 1e+20, 1e+21], "seebeck_coefficient_microvolt_per_K": {"300 K": [-313, -136, -36, null], "600 K": [-404, -213, -71, null], "900 K": [-458, -264, -103, null]}, "seebeck_coefficient_with_scattering_by_density_of_states_microvolt_per_K": {"300 K": [-264, -98, -19, null], "600 K": [-352, -166, -40, null], "900 K": [-405, -213, -62, null]}, "conductivity_over_relaxation_time_1e18_per_ohm_m_s": {"300 K": [0.11, 1.1, 9.6, null], "600 K": [0.11, 1.1, 9.5, null], "900 K": [0.1, 1.0, 9.3, null]}, "fermi_level_above_the_conduction_band_bottom_eV": {"300 K": [-0.03, 0.06, 0.29, null], "600 K": [-0.11, 0.03, 0.28, null], "900 K": [-0.22, -0.03, 0.27, null]}, "conductivity_mass_in_electron_masses": {"300 K": [0.25, 0.26, 0.29, null], "600 K": [0.26, 0.27, 0.3, null], "900 K": [0.27, 0.28, 0.3, null]}, "seebeck_mass_in_electron_masses": {"300 K": [0.24, 0.25, 0.26, null], "600 K": [0.25, 0.25, 0.26, null], "900 K": [0.25, 0.25, 0.27, null]}, "highest_power_factor_over_relaxation_time_1e10_W_per_m_K2_s": {"300 K": 2.0, "600 K": 5.6, "900 K": 10}, "doping_at_that_power_factor_per_cm3": {"300 K": 1e+19, "600 K": 3e+19, "900 K": 6e+19}, "seebeck_coefficient_at_that_power_factor_microvolt_per_K": {"300 K": -128, "600 K": -134, "900 K": -134}, "gap_of_these_bands_eV": 2.39}, "ground_state": {"method": "r²SCAN", "program": "dft", "energy_above_hull_meV_per_atom": 9, "magnetic_order": "none"}, "notes_on_the_results": {"notes": ["The bands are r²SCAN's, corrected by a fit to HSE06's own levels at 68 k-points. Near the edges the fit misses a point that is left out of it by about 2 meV, on average.", "The bands have a gap of 2.39 eV, against a gap of 1.10 eV in r²SCAN with spin–orbit coupling.", "Within 0.3 eV of their bottom, the conduction bands have minima at Γ (one valley).", "A null Seebeck coefficient at one doping is where the Fermi level would lie over 0.5 eV beyond the gap, which wasn't calculated.", "The remaining notes are on the crystal's structure and ground state.", "The crystal lies 9 meV per atom above another structure of this formula, a measured one (COD 2300450) in space group P6_3mc."], "on_the_method": {"known_error": "In our only tests with gaps over 1 eV in r²SCAN, on three oxides and TiCoSb, whose gaps reach 2.2 eV, it fell short of all 14 measured coefficients, typically by a third."}}, "run_times": {"this_property": ["r²SCAN+SOC single point with band energies, 6 runs (2 atoms, 7×7×7 k-mesh): from 5 s (bands at 54 k-points) to 14 s (bands at 72 k-points) on 4 vCPUs, summing to 53 s.", "Gaussian-process model of a hybrid's correction to the bands, 3 runs: 1 to 2 s each on 4 vCPUs (AMD EPYC), summing to 5 s.", "HSE06+SOC single point with band energies, 2 runs (2 atoms, 7×7×7 k-mesh, light settings): 15 s (bands at 20 k-points) and 21 s (bands at 28 k-points) on 16 vCPUs (AMD EPYC).", "BoltzTraP2, band interpolation and Boltzmann transport (2 atoms, 8 bands, 117 irreducible k-points): 13 s on 4 vCPUs (AMD EPYC).", "BoltzTraP2, band interpolation and search for valleys (2 atoms, 8 bands, 117 irreducible k-points): 9 s on 4 vCPUs (AMD EPYC).", "Together these used 15 vCPU-minutes."]}}